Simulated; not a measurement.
{"formula": "Ce5AgSn3", "space_group": "P6_3/mcm", "property": "plasma frequency and Fermi velocity", "method": {"name": "r²SCAN", "program": "The DFT code and BoltzTraP2 26.3.1", "known_error": "In our tests on 28 metals, its plasma frequencies missed the measured ones by 13% in the median and were mostly too high, most of all in the magnets Fe and FeSn, at 1.7 and 2.6 times the measured."}, "notes": ["BoltzTraP2 interpolated the bands from 264 irreducible k-points. The sums over the Fermi surface are at 300 K, without spin–orbit coupling. The plasma frequency is Drude's, unscreened. All electrons are taken to have one mean free path λ, which isn't calculated. Correlations that make electrons heavier are left out.", "These are the figures of the magnetic order that is given, and can change much with that order.", "Where Ce's 4f states lie at the Fermi level, their correlation can make the real velocity and plasma frequency far lower.", "The remaining notes are on the crystal's structure and ground state.", "r²SCAN leaves the 4f electron of trivalent Ce at the Fermi level, which can make an insulator a metal. A partly filled 4f shell has several states in r²SCAN, and a calculation can end in one that is up to 0.1 eV per atom above the lowest.", "r²SCAN can give a metal moments that are too large, or that the real one lacks, and can choose the wrong order."], "values": {"plasma_frequency_eV": 1.31, "rms_fermi_velocity_1e5_m_per_s": 1.68, "resistivity_times_mean_free_path_1e-16_ohm_m2": 56.2, "lowest_plasma_frequency_eV": 0.93, "highest_plasma_frequency_eV": 1.84, "resistivity_times_mean_free_path_along_best_axis_1e-16_ohm_m2": 28.9, "resistivity_times_mean_free_path_along_worst_axis_1e-16_ohm_m2": 107, "spin_polarisation_of_current_percent": 67}, "structure": {"cell": {"a": 9.652, "c": 6.619}, "sites": [["Ce", "4d", "1/3", "2/3", 0], ["Ce", "6g", 0.2831, 0, 0.25], ["Ag", "2b", 0, 0, 0], ["Sn", "6g", 0.6283, 0, 0.25]], "relaxed_in": "r²SCAN", "starting_structure": "a calculated one from the Materials Project"}, "ground_state": {"method": "r²SCAN", "program": "dft", "energy_above_hull_meV_per_atom": 14, "magnetic_order": "ferromagnetic"}, "notes_on_the_results": {"notes": ["The plasma frequency is 0.93 eV in the ab plane and 1.84 along c, with a root mean square of 1.31.", "The resistivity times λ is 107 × 10⁻¹⁶ Ω m² in the ab plane and 28.9 along c, with a harmonic mean of 56.2.", "The mean plasma frequency is 1.19 eV for the majority spin and 0.53 eV for the minority spin, which add in squares. In these sums the two spins have 0.66 and 0.03 states per eV and atom, with root-mean-square velocities of 1.57 and 3.16 × 10⁵ m/s. With one relaxation time, the current's spin polarisation is 67%, in favour of the majority spin."]}, "run_times": {"this_property": ["r²SCAN single point with band energies, 7 runs (18 atoms, 200 k-points, spin-polarised): from 3.5 min (bands at 48 k-points) to 8.4 min (bands at 264 k-points) on 16 vCPUs (AMD EPYC), summing to 42 min.", "BoltzTraP2, band interpolation and Boltzmann transport, 4 runs (18 atoms): from 4 s (37 bands, 20 irreducible k-points) to 11 s (39 bands, 264 irreducible k-points) on 4 vCPUs (AMD EPYC), summing to 26 s.", "Together these used 11 vCPU-hours."]}}